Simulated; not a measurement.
{"formula": "Cd4ZnS5", "space_group": "R3m", "property": "point defect", "of": {"defect": "F on S's site", "site": ["S", "3a", 0, 0, 0.6484]}, "method": {"name": "HSE06 supercell at one k-point, with the atoms held where r²SCAN left them after a search in PBEsol, and corrected for its size", "program": "VASP 6.6.1, with our DFT code for the band gap and the permittivities, and pydefect 0.10.1 for the correction", "known_error": "Twenty donors' levels were 0.13 eV from measured ones on average, but the eight deeper than 0.1 eV were 0.3 off and the worst 1.2."}, "notes": ["Only the nearest neighbours are listed, so longer bonds may be left out.", "The remaining notes are on the crystal's structure and ground state.", "The gap in r²SCAN is typically 20 to 30% too narrow, by our tests."], "caution": "Some of these results are doubtful; see the notes after them.", "values": {"host_band_gap_eV": 2.2, "stable_charges": [1, -1], "further_charges_may_be_stable": true, "transition_levels": [{"charges": "+1/-1", "above_valence_band_eV": 2.16, "below_conduction_band_eV": 0.03}]}, "structure": {"cell": {"a": 4.078, "c": 50.371}, "sites": [["Cd", "3a", 0, 0, 0], ["Cd", "3a", 0, 0, 0.1963], ["Cd", "3a", 0, 0, 0.4019], ["Cd", "3a", 0, 0, 0.5981], ["Zn", "3a", 0, 0, 0.7988], ["S", "3a", 0, 0, 0.0503], ["S", "3a", 0, 0, 0.2465], ["S", "3a", 0, 0, 0.4524], ["S", "3a", 0, 0, 0.6484], ["S", "3a", 0, 0, 0.8449]], "relaxed_in": "r²SCAN", "starting_structure": "a calculated one from the Alexandria database"}, "ground_state": {"method": "r²SCAN", "program": "our DFT code", "energy_above_hull_meV_per_atom": 24, "magnetic_order": "none"}, "notes_on_the_results": {"notes": ["Charges from +1 to −1 were calculated, in a supercell of 70 atoms whose images lie 10.8 Å apart. There, at one mean-value k-point, away from Γ, VASP relaxed 15 defect structures with PBEsol, and then, with r²SCAN, the best at each charge that the defect held. A relaxation stops, often at its first step in the second functional, once it is predicted to gain under 4 meV more in the first or 8 meV in the second, and that gain is counted. One that runs out of steps may have up to 50 meV left. The size correction (after Kumagai and Oba) uses a static permittivity of 8.9 to 9.4 by axis. Of three sites it is on the one that is lowest at a charge of +1, by 0.00 and 0.21 eV in PBEsol. Its other charges were started only there, and on another site its levels may differ. Of the five sites that S has, only three were calculated.", "VASP then ran HSE06 on four of the defect's structures and on the perfect cell, with the atoms held. Those are the states that were stable in r²SCAN or might become so, and the hybrid hasn't tested any other charge. The valence-band top is the perfect cell's highest level, moved by r²SCAN's step from its k-point to the true top, and the gap of 2.2 eV is HSE06's by our DFT code.", "As the Fermi level rises through the gap, the defect's charge goes from +1 to −1. (+1/−1) lies 2.16 eV above the valence-band top and 0.03 eV below the conduction-band bottom. It takes more than one electron at once, but there the charge 0 lies 0.01 eV higher by a hydrogen-like estimate, so near that a negative U isn't shown.", "Counting from the valence-band top, the study from r²SCAN's energies, in the same gap, has (+1/−1) at 2.01 eV.", "At a charge of +1, it has 3 Cd at 2.38 Å, where S had 4 Cd at 2.53 Å (of which 1 Cd is now 3.31 Å away), and lies 0.4 Å off the site. At a charge of −1, it has 2 Cd at 2.17 to 2.21 Å, where S had 4 Cd at 2.53 Å (of which 2 Cd are now 2.82 to 3.03 Å away), and lies 1.3 Å off the site, and 2 Cd atoms have moved 0.7 Å towards the defect's site.", "The level (+1/−1) lies so near the conduction-band bottom that the charge −1 may not be stable."]}, "run_times": {"this_property": ["Our DFT code, r²SCAN single point (10 atoms, 49 k-points): 5 s on 4 vCPUs (AMD EPYC 9R45).", "Our DFT code, HSE06 single point (10 atoms, 49 k-points): 45 s on 16 vCPUs (AMD EPYC).", "Our DFT code, r²SCAN single point with band energies (10 atoms, 100 k-points, bands at 4 k-points): 14 s on 4 vCPUs (Intel Xeon 6975P-C).", "Our DFT code, r²SCAN DFPT Γ-point phonons, permittivity and Born charges with their ground state (10 atoms, 100 k-points, further k-points of its own for the field's response): 55 s on 16 vCPUs (AMD EPYC).", "pydefect, finite-size charge corrections, 19 runs: 2 to 4 s each on 4 vCPUs, summing to 41 s.", "Its runs, timed or not, include those on the perfect crystal, and the semilocal search for the defect's structures."]}}